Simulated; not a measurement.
{"series": "Ions by the loss of NMe3 from Ga(NMe3)X, in the gas", "what_changes": "the ligand X", "about": "These values are gathered from the members' own records, and the series may have further members that aren't given here. A pair of members is compared in the methods that have both. The methods disagree on it if two put it in opposite orders, each by more than any stated margin, and it's otherwise too close to tell if one is within that margin. Signs are counted likewise. A percentage is null where the mean size is within the margin. Agreement between methods doesn't show that they're right.", "quantities": [{"quantity": "the threshold at 0 K of dissociative ionisation, in eV", "methods_and_checks": ["A threshold is the least energy that an electron has to bring for the parts at rest, with no barrier or resonance calculated, and a negative one means that the step gives out energy. Single points in PySCF, in a triple-zeta basis with diffuse functions (quadruple zeta for CCSD(T)), on ωB97X-D3(BJ) structures, with a shared spin–orbit shift and, unless the value is vertical, zero-point energy. A member may never have been made. Each ion has the lowest form that any start reached. Other isomers weren't searched for, and may lie lower. The check that follows covers only the members that are marked as within it. On 16 measured thresholds of dissociative ionisation (of halomethanes, three hydrides and three carbonyls), ωB97M-V is off by a mean of 0.25 eV (2.1%), which passes the limit of 3% that was set beforehand, as do its trends."], "members": [{"member": "e⁻ + GaH(NMe3) → GaH⁺ + NMe3 + 2 e⁻ (X = H)", "ωB97M-V": 9.02, "PBE0-D3(BJ)": 8.97, "r²SCAN-D4": 9.01, "B2GP-PLYP-D3(BJ)": 9.01, "CCSD(T)": 9.11}, {"member": "e⁻ + GaMe(NMe3) → GaMe⁺ + NMe3 + 2 e⁻ (X = Me)", "ωB97M-V": 8.26, "PBE0-D3(BJ)": 8.2, "r²SCAN-D4": 8.23, "B2GP-PLYP-D3(BJ)": 8.28, "CCSD(T)": 8.38}, {"member": "e⁻ + GaCl(NMe3) → GaCl⁺ + NMe3 + 2 e⁻ (X = Cl)", "ωB97M-V": 10.48, "PBE0-D3(BJ)": 10.41, "r²SCAN-D4": 10.44, "B2GP-PLYP-D3(BJ)": 10.48, "CCSD(T)": 10.54}], "agreement": {"margin": 0.05, "all methods": {"on_each_member's_sign": {"agree": 3, "disagree": 0}, "on_each_pair's_order": {"agree": 3, "disagree": 0}}, "PBE0-D3(BJ) against ωB97M-V": {"on_each_member's_sign": {"agree": 3, "disagree": 0}, "on_each_pair's_order": {"agree": 3, "disagree": 0}, "mean_difference": -0.06, "mean_absolute_difference_as_percent_of_the_mean_size": 0.6, "mean_absolute_difference_in_changes_between_members_as_percent_of_their_mean_size": 0.9}, "r²SCAN-D4 against ωB97M-V": {"on_each_member's_sign": {"agree": 3, "disagree": 0}, "on_each_pair's_order": {"agree": 3, "disagree": 0}, "mean_difference": -0.0267, "mean_absolute_difference_as_percent_of_the_mean_size": 0.3, "mean_absolute_difference_in_changes_between_members_as_percent_of_their_mean_size": 1.4}, "B2GP-PLYP-D3(BJ) against ωB97M-V": {"on_each_member's_sign": {"agree": 3, "disagree": 0}, "on_each_pair's_order": {"agree": 3, "disagree": 0}, "mean_difference": 0.00333, "mean_absolute_difference_as_percent_of_the_mean_size": 0.1, "mean_absolute_difference_in_changes_between_members_as_percent_of_their_mean_size": 1.4}, "CCSD(T) against ωB97M-V": {"on_each_member's_sign": {"agree": 3, "disagree": 0}, "on_each_pair's_order": {"agree": 3, "disagree": 0}, "mean_difference": 0.09, "mean_absolute_difference_as_percent_of_the_mean_size": 1.0, "mean_absolute_difference_in_changes_between_members_as_percent_of_their_mean_size": 2.7}}}, {"quantity": "the threshold at 0 K of dissociative attachment, with the electron on what remains, in eV", "methods_and_checks": ["A threshold is the least energy that an electron has to bring for the parts at rest, with no barrier or resonance calculated, and a negative one means that the step gives out energy. Single points in PySCF, in a triple-zeta basis with diffuse functions (quadruple zeta for CCSD(T)), on ωB97X-D3(BJ) structures, with a shared spin–orbit shift and, unless the value is vertical, zero-point energy. A member may never have been made. Each ion has the lowest form that any start reached. Other isomers weren't searched for, and may lie lower. Thresholds of attachment aren't checked against measurements."], "members": [{"member": "e⁻ + GaH(NMe3) → GaH⁻ + NMe3 (X = H)", "ωB97M-V": 0.52, "PBE0-D3(BJ)": 0.41, "r²SCAN-D4": 0.36, "B2GP-PLYP-D3(BJ)": 0.59, "CCSD(T)": 0.51}, {"member": "e⁻ + GaCl(NMe3) → GaCl⁻ + NMe3 (X = Cl)", "ωB97M-V": 0.4, "PBE0-D3(BJ)": 0.32, "r²SCAN-D4": 0.28, "B2GP-PLYP-D3(BJ)": 0.47, "CCSD(T)": 0.41}], "agreement": {"margin": 0.05, "all methods": {"on_each_member's_sign": {"agree": 2, "disagree": 0}, "on_each_pair's_order": {"agree": 1, "disagree": 0}}, "PBE0-D3(BJ) against ωB97M-V": {"on_each_member's_sign": {"agree": 2, "disagree": 0}, "on_each_pair's_order": {"agree": 1, "disagree": 0}, "mean_difference": -0.095, "mean_absolute_difference_as_percent_of_the_mean_size": 20.7, "mean_absolute_difference_in_changes_between_members_as_percent_of_their_mean_size": 25.0}, "r²SCAN-D4 against ωB97M-V": {"on_each_member's_sign": {"agree": 2, "disagree": 0}, "on_each_pair's_order": {"agree": 1, "disagree": 0}, "mean_difference": -0.14, "mean_absolute_difference_as_percent_of_the_mean_size": 30.4, "mean_absolute_difference_in_changes_between_members_as_percent_of_their_mean_size": 33.3}, "B2GP-PLYP-D3(BJ) against ωB97M-V": {"on_each_member's_sign": {"agree": 2, "disagree": 0}, "on_each_pair's_order": {"agree": 1, "disagree": 0}, "mean_difference": 0.07, "mean_absolute_difference_as_percent_of_the_mean_size": 15.2, "mean_absolute_difference_in_changes_between_members_as_percent_of_their_mean_size": 0.0}, "CCSD(T) against ωB97M-V": {"on_each_member's_sign": {"agree": 2, "disagree": 0}, "on_each_pair's_order": {"agree": 1, "disagree": 0}, "mean_difference": 0.0, "mean_absolute_difference_as_percent_of_the_mean_size": 2.2, "mean_absolute_difference_in_changes_between_members_as_percent_of_their_mean_size": 16.7}}}]}